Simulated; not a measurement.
{"formula": "C10H14Cl2CoN2O2", "space_group": "P-1", "property": "magnetic ground state among collinear orders", "method": {"name": "r²SCAN+rVV10", "program": "dft", "known_error": "On insulators without a U in our tests, it told rightly whether a magnet has a net moment or is an antiferromagnet in 124 of 135, missed measured ordered moments by 0.4 μB on average, and gave an order to 9 of 22 that really have none. Its competing phases and elements may have used any of our builds. Put on one zero, their energies agreed within 0.13 meV per atom in nine of ten, but about one magnetic run in fifty ended in another state."}, "notes": ["The moments are spins alone, and a site's is that within a sphere whose radius is about 0.4 of its atom's shortest bond.", "Without a U, the gap in r²SCAN+rVV10 of a compound with moments on an open d shell can be several times too narrow."], "caution": "Some of these results are doubtful; see the notes after them.", "values": {"magnetic_order": "antiferromagnetic", "kind_of_order_is_decided_in_this_method": true, "net_moment_μB_per_formula_unit": 0.0, "site_moments_μB": {"Co": [2.57, -2.57], "Cl": [0.03, -0.03]}, "list_of_orders": [{"order": "the ground state's order (spins opposed in all of the Co–Co pairs at 6.10 Å, all at 6.45 Å and none at 8.40 Å)", "energy_meV_per_magnetic_atom": -2.0}, {"order": "spins opposed in all of the Co–Co pairs at 6.10 Å, all at 6.45 Å and all at 8.40 Å", "energy_meV_per_magnetic_atom": -1.9}, {"order": "spins opposed in none of the Co–Co pairs at 6.10 Å, all at 6.45 Å and all at 8.40 Å", "energy_meV_per_magnetic_atom": -1.3}, {"order": "spins opposed in none of the Co–Co pairs at 6.10 Å, all at 6.45 Å and none at 8.40 Å", "energy_meV_per_magnetic_atom": -1.2}, {"order": "parallel spins", "energy_meV_per_magnetic_atom": 0}]}, "structure": {"cell": {"a": 6.098, "b": 6.448, "c": 8.397, "alpha": 108.15, "beta": 103.51, "gamma": 97.77}, "sites": [["N", "2i", 0.0284, 0.148, 0.2672], ["H", "2i", 0.0895, 0.3827, 0.7628], ["H", "2i", 0.2475, 0.4074, 0.047], ["H", "2i", 0.2975, 0.7878, 0.4564], ["H", "2i", 0.3246, 0.9267, 0.7736], ["H", "2i", 0.3834, 0.2327, 0.333], ["H", "2i", 0.4161, 0.2469, 0.0038], ["H", "2i", 0.4398, 0.3916, 0.6555], ["Co", "1a", 0, 0, 0], ["C", "2i", 0.0733, 0.3165, 0.6241], ["C", "2i", 0.1425, 0.7755, 0.4979], ["C", "2i", 0.1579, 0.8555, 0.6747], ["C", "2i", 0.2378, 0.2349, 0.386], ["C", "2i", 0.2675, 0.3223, 0.5643], ["O", "2i", 0.2746, 0.2591, 0.0395], ["Cl", "2i", 0.2739, 0.7622, 0.0704]], "relaxed_in": "r²SCAN+rVV10", "starting_structure": "a measured one from the Crystallography Open Database"}, "ground_state": {"method": "r²SCAN+rVV10", "program": "dft", "energy_above_hull_meV_per_atom": 167}, "notes_on_the_results": {"notes": ["By their coarse meshes of k-points, the list's energies can be several meV off.", "Its volume ends 6% smaller than in the measured structure from which it began. The calculation leaves out thermal and zero-point expansion.", "Spins are opposed in all of the Co–Co pairs at 6.10 Å and in all at 6.45 Å. The spins form alternating (1 −1 0) layers, 4.7 Å apart. With its spins parallel, the net moment is 3.00 μB per formula unit, which counts the spin outside the spheres too.", "This is the lowest state found from nine collinear starts. The list's distances and energies, per Co, are from rougher runs with fewer k-points, on the structure relaxed from parallel spins. With the full k-points, and relaxed only where that promised a gain, this state lies 2.0 meV per Co below parallel spins. Relaxing this order promised next to no gain, so its structure is the one to which the parallel start relaxed. The list leaves out further states, from −0.8 up.", "Other spin states of Co were relaxed from the one that is given, of a net 3 μB per Co, with any net moment held. They kept its symmetry, so another distortion could lower them. The state of 1 μB lies 203 meV per Co higher."]}}